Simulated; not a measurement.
{"formula": "La4AsTe2S", "space_group": "P2/m", "property": "electric field gradients and quadrupole couplings", "method": {"name": "r²SCAN+rVV10", "program": "dft", "known_error": "In our tests on 74 crystals, 83 quadrupole couplings of various elements lay typically 10% from the measured ones, and within 25% four times in five, though small ones can be far off."}, "notes": ["The gradients are for atoms at rest. Vzz is the tensor's principal value of largest size. A coupling is the size of eQVzz/h, for the isotope's tabulated quadrupole moment Q (Stone, IAEA, INDC(NDS)-0833, 2021). A site's number counts its element's sites in the structure's order.", "Spin–orbit coupling is left out, which can move the gradients at and beside Te. In our tests it moved some heavy elements' by next to nothing, and Bi's in Bi₂Se₃ by over half."], "caution": "Some of these results are doubtful; see the notes after them.", "structure": {"cell": {"a": 7.556, "b": 4.362, "c": 7.802, "beta": 108.8}, "sites": [["La", "2m", 0.2647, 0, 0.7842], ["La", "2n", 0.243, 0.5, 0.2193], ["As", "1a", 0, 0, 0], ["Te", "1f", 0, 0.5, 0.5], ["Te", "1g", 0.5, 0, 0.5], ["S", "1e", 0.5, 0.5, 0]], "relaxed_in": "r²SCAN+rVV10", "starting_structure": "a calculated one from the Alexandria database"}, "values": {"sites": {"La1": {"Vzz_1e21_V_per_m2": -3.94, "asymmetry": 0.06, "isotope": "139La", "quadrupole_coupling_size_MHz": 19.6, "highest_NQR_line_MHz": 4.2}, "La2": {"Vzz_1e21_V_per_m2": 3.92, "asymmetry": 0.27, "isotope": "139La", "quadrupole_coupling_size_MHz": 19.5, "highest_NQR_line_MHz": 4.15}, "As": {"Vzz_1e21_V_per_m2": 0.66, "asymmetry": 0.96, "Vzz_axis": "at 44° to its shortest bond (to La)", "isotope": "75As", "quadrupole_coupling_size_MHz": 4.97, "highest_NQR_line_MHz": 2.84}, "Te1": {"Vzz_1e21_V_per_m2": 2.66, "asymmetry": 0.04}, "Te2": {"Vzz_1e21_V_per_m2": 2.4, "asymmetry": 0.61}, "S": {"Vzz_1e21_V_per_m2": -0.34, "asymmetry": 0.15, "isotope": "33S", "quadrupole_coupling_size_MHz": 0.568, "highest_NQR_line_MHz": 0.285}}}, "ground_state": {"method": "r²SCAN+rVV10", "program": "dft", "energy_above_hull_meV_per_atom": 7, "magnetic_order": "none"}, "notes_on_the_results": {"notes": ["At As, a coarser mesh of k-points changes the gradient by 6%.", "By Löwdin's projections, As's p orbital along the axis of Vzz holds 1.31 electrons, and the two across it 1.29 each on average. These counts move charge from anions to cations, so they compare only between sites with like neighbours, and to about 0.03 electron. In our tests an imbalance of under 0.2 electron followed the gradient poorly.", "At La1, La2, Te1, Te2 and S, a coarser mesh of k-points may change the gradient by up to a quarter, or by 0.04 × 10²¹ V/m² where it is small.", "Where the asymmetry is near 1, Vzz's sign and axis say little."]}, "run_times": {"this_property": ["r²SCAN+rVV10 single point with electric field gradients, 2 runs (8 atoms): 22 s (784 k-points) and 47 s (1,620 k-points) on 16 vCPUs (AMD EPYC).", "r²SCAN+rVV10 single point (8 atoms, 384 k-points): 19 s on 16 vCPUs (AMD EPYC).", "Together these used 23 vCPU-minutes."]}}